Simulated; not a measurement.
{"formula": "TlCeS2Cl", "space_group": "P2_1/m", "property": "spin–orbit splittings at the band edges", "method": {"name": "r²SCAN with spin–orbit coupling", "program": "dft", "known_error": "In our tests on 11 semiconductors with no atom heavier than tellurium, r²SCAN's split-off energies were typically 5% under the measured ones (in Carrier and Wei, arXiv:cond-mat/0403409), while its gaps are usually too narrow, and its spin splittings have had only one test against measurement (Sakano et al., arXiv:1205.3005)."}, "notes": ["The bands, and so the gap, were made self-consistent with spin–orbit coupling, with no atom moved.", "The crystal has an inversion, which with time reversal keeps every level twofold, so no band's spins are split.", "Coordinates of k are in the reciprocal axes of the conventional cell.", "The remaining notes are on the crystal's structure and ground state.", "Without spin–orbit coupling, a narrow gap in r²SCAN+rVV10 of a compound of Sb, Te, Hg or Tl can be too wide as well as too narrow."], "values": {"r²SCAN_gap_without_the_coupling_eV": 1.0, "r²SCAN_gap_with_the_coupling_eV": 0.91, "valence_top_at": "zone-boundary point k = (0.5, 0, −0.5)", "conduction_bottom_at": "zone-boundary point k = (0.5, 0, −0.5)", "valence_spin_splitting_meV": 0, "valence_spin_splitting_coefficient_α_eV_Å": 0, "conduction_spin_splitting_meV": 0, "conduction_spin_splitting_coefficient_α_eV_Å": 0}, "structure": {"cell": {"a": 8.36, "b": 4.063, "c": 8.826, "beta": 103.42}, "sites": [["Tl", "2e", 0.1822, 0.25, 0.2459], ["Ce", "2e", 0.6806, 0.25, 0.1642], ["S", "2e", 0.1247, 0.25, 0.875], ["S", "2e", 0.5451, 0.25, 0.8441], ["Cl", "2e", 0.7773, 0.25, 0.4679]], "relaxed_in": "r²SCAN+rVV10", "starting_structure": "a calculated one from the Alexandria database"}, "ground_state": {"method": "r²SCAN+rVV10", "program": "dft", "energy_above_hull_meV_per_atom": 107, "magnetic_order": "none"}, "notes_on_the_results": {"notes": ["Without the coupling, neither edge is a threefold level that lies clear of the other bands, so no split-off energy is given."]}, "run_times": {"this_property": ["r²SCAN single point, 2 runs (10 atoms): 15 s (36 k-points) and 27 s (144 k-points) on 4 vCPUs (Intel Xeon).", "r²SCAN single point with band energies (10 atoms, 80 k-points, bands at 153 k-points): 21 s on 16 vCPUs (Intel Xeon).", "r²SCAN single point with band energies (10 atoms, 80 k-points, bands at 24 k-points): 28 s on 4 vCPUs (Intel Xeon).", "r²SCAN+SOC single point with band energies (10 atoms, 48 k-points, with a search for the band edges over many further k-points): 20 s on 16 vCPUs (Intel Xeon).", "Together these used 16 vCPU-minutes."]}}